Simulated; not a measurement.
{"formula": "ScZn2", "space_group": "P6_3/mmc", "property": "surface energy and work function", "of": {"face": "(1 0 -1 1)", "termination": "half a plane of Zn, with ScZn at 0.39 Å beneath it as cut"}, "method": {"name": "r²SCAN on a slab", "program": "dft", "known_error": "In our r²SCAN tests, work functions were 0.2 eV too low on average and up to 0.7 (37 faces of 16 crystals), and five elements' mean surface energies within 21% of measurement; compounds' are untested."}, "notes": ["The surface stress is rough: in our test on one face of a metal, it went from 0.8 to 1.9 N/m with the mesh and the thickness.", "The cut leaves half of one plane on each side, and a face that ends in a whole plane can have very different values.", "The slab is bare and stoichiometric. A learned potential (PET-OMat) chose its cut and starting positions, from which r²SCAN relaxed it. A reconstruction may have been missed, and no other thickness was tried.", "The remaining notes are on the crystal's structure and ground state.", "A real form can lie above another if it is made at high pressure or temperature. DFT can also misrank two forms, as r²SCAN puts rutile above anatase, and hcp Co above bcc."], "structure": {"cell": {"a": 5.217, "c": 8.409}, "sites": [["Sc", "4f", "1/3", "2/3", 0.0617], ["Zn", "2a", 0, 0, 0], ["Zn", "6h", 0.8291, 0.6582, 0.25]], "relaxed_in": "r²SCAN", "starting_structure": "a calculated one from the Materials Project", "slab": {"atoms": 72, "thickness_A": 11.9, "surface_cell": {"a": 9.9, "b": 10.43, "gamma": 105.3}}}, "values": {"surface_energy_J_per_m2": 1.53, "work_function_eV": 3.45, "tensile_surface_stress_averaged_over_directions_N_per_m": 1.1, "outer_atoms_move_out_from_slab_middle_A": {"Zn": -0.31}}, "ground_state": {"method": "r²SCAN", "program": "dft", "energy_above_hull_meV_per_atom": 18, "magnetic_order": "none"}, "notes_on_the_results": {"notes": ["The cut breaks 34.1 Sc–Zn (3.05 to 3.06 Å), 18.1 Zn–Zn (2.61 to 2.68 Å) and 10.0 Sc–Sc (3.17 to 3.19 Å) bonds per nm², for the two new faces together.", "Another cut of this face gives 1.5 J/m², as the mean of its two sides.", "Another cut of this face gives 1.51 J/m², as the mean of its two sides.", "The remaining notes are on the crystal's structure and ground state.", "The crystal lies 18 meV per atom above another structure of this formula, one built by analogy with a form of LuZn₂, in space group P6/mmm."]}, "run_times": {"this_property": ["The learned potential PET-OMat, first guess at the structure, which DFT may not use (12 atoms): 15 s on 4 vCPUs (AMD EPYC).", "The learned potential PET-OMat, screening and relaxations of candidate slabs, 3 runs (at most 112 atoms): from 73 s (1 face) to 2.7 min (12 faces) on 16 vCPUs (AMD EPYC), summing to 5.7 min.", "r²SCAN relaxation in a fixed cell, 6 runs (cell with vacuum): from 37 s (24 atoms, 49 k-points, 5 steps) to 3.5 min (72 atoms, 16 k-points, 4 steps) on 16 vCPUs (AMD EPYC), summing to 11 min.", "r²SCAN single point, 10 runs: from 26 s (12 atoms, 1,155 k-points) to 5.3 min (72 atoms, 36 k-points, cell with vacuum) on 16 vCPUs (AMD EPYC), summing to 18 min.", "r²SCAN single point (12 atoms, 968 k-points): 30 s on 4 vCPUs (AMD EPYC).", "Together these used 9.2 vCPU-hours.", "These runs were for 6 cuts of its faces together."]}}